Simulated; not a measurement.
{"formula": "C", "space_group": "P6_3/mmc", "property": "the elastic constants, and the bulk, shear and Young's moduli", "method": {"name": "small strains, starting from the crystal as relaxed in BLYP", "program": "our DFT code", "run_in": "BLYP", "as_run": ["Our DFT code strained the relaxed crystal, in BLYP."], "by_quantity": ["elastic constant C₁₁, elastic constant C₁₂, elastic constant C₁₃, elastic constant C₃₃, elastic constant C₄₄, elastic constant C₆₆: BLYP; from a calculation that gave no moduli"], "in_general": "The cell is strained slightly along each independent direction, its atoms are relaxed, and the elastic constants are read from the stresses, in the ground state's own method and magnetic order. The moduli are Hill's means for a dense polycrystal at 0 K. They say how a perfect crystal gives at first, and nothing of when it yields or breaks. Our DFT code, VASP or ABINIT gives the forces and stresses, and our own scripts fit the constants to them. Outside our DFT code they also relax the atoms, and they correct VASP's stress for its cutoff."}, "notes": ["Our DFT code strained the relaxed crystal, in BLYP."], "caution": "Some of these results are doubtful; see the notes after them.", "structure": {"cell": {"a": 2.474, "c": 14.723}, "sites": [["C", "2b", 0, 0, 0.25], ["C", "2c", "1/3", "2/3", 0.25]], "relaxed_in": "BLYP", "starting_structure": "a measured one from the Crystallography Open Database"}, "values": {"bulk_modulus_in_GPa": null, "shear_modulus_in_GPa": null, "Young's_modulus_in_GPa": null}, "notes_on_the_results": {"notes": ["Elastic constants in GPa (atoms relaxed under strains of about 2%, x along a and y in the plane of a and b): C₁₁ = 467, C₁₂ = 80.6, C₁₃ = 0.0, C₃₃ = 0.1, C₄₄ = 0.0.", "No moduli are given, since the strain ε₃ costs too little to tell whether the crystal is mechanically stable."], "on_the_method": {"caveats": ["Its layers, chains or molecules are all but unbound in this functional, so its volume probably depends on where the relaxation stopped."]}}, "run_times": {"this_calculation": ["Our DFT code, BLYP relaxation in a fixed cell for the elastic constants, 4 runs (4 atoms, 4,500 k-points): from 2 s (1 step) to 23 s (4 steps) on 16 vCPUs, summing to 38 s."]}}